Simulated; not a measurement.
{"property": "adsorption energy", "adsorbate": "pyridine", "adsorbate_name": "pyridine", "adsorbate_formula": "C5H5N", "surface": "bare bixbyite Y₂O₃(111)", "series": ["Adsorption of pyridine on bare oxides, changing the oxide", "Adsorption of pyridine on bixbyite Y₂O₃(111), changing how the surface is ended"], "definition": "The energy of the slab with one adsorbate, less those of the relaxed clean slab and the free adsorbate, so that a negative one means binding. It has no zero-point, thermal or spin–orbit term.", "method": "Plane-wave PAW DFT, with a dipole correction and Gaussian smearing of 0.01 eV, extrapolated to none. r²SCAN+rVV10 relaxed the slabs at a cutoff of 570 eV with the Γ point. rev-vdW-DF2, RPBE-D3, HSE06-D3 and ωB97M-V are self-consistent single points on those structures, at 510 eV (570 for ωB97M-V). D3 is the dftd3 library's, with zero damping for RPBE and Becke–Johnson damping for HSE06. The free adsorbate is in a box, at Γ, relaxed from a conformer that the learned potential OrbMol chose. The DFT code's cutoffs are the middle of a smooth edge, and its single points have its search for lower electronic states. The slab's runs have no spin, and that with the adsorbate was tested for a magnetic state.", "slab": "The slab was cut from the bulk crystal, with 3 trilayers, of which the lowest is held. Its back is bare and relaxed. Its cell has 72 O and 48 Y, and one adsorbate on one side, which is 0.52 per nm².", "search": "The learned potential PET-MAD with D3 and another learned potential proposed poses from 240 starts and 64 further moves. DFT took a few steps in 10 trials, and went on to relax 4. The search was for the whole molecule, and didn't look for its reactions, whose products may lie much lower. Starts were put in contact, so a barrier may lie between the gas and a structure here.", "known_errors": "Against 25 measured energies of small molecules on bare MgO, TiO₂ and ZnO, r²SCAN+rVV10 passed our check. It missed them by 0.12 eV on average (20% of their mean), always binding too strongly, and changes between like cases by 0.08 eV (23%). The other methods' errors in the energies were 9% in rev-vdW-DF2, 17% in RPBE-D3, 24% in HSE06-D3 and 19% in ωB97M-V. In 76 adsorptions of molecules on silicon and, less often, its oxide and nitride, mostly weak ones, the mean differences from our values corrected to CCSD(T) were 8% (0.05 eV) for r²SCAN+rVV10, 10% for rev-vdW-DF2, 12% for ωB97M-V, 15% for RPBE-D3 and 17% for HSE06-D3. In 70 random cases, two searches that were at least as thorough as this one differed by over 0.05 eV in five (by up to 1.2 eV, or about 50%), and in a sixth only one of them found a minimum with the molecule whole. So a lower structure is missed in a few per cent or more. In 25 cases, 1.3 to 2 times the area moved the energy by 0.02 eV on average (1%), and 0.19 at most. In 27 cases on nine crystalline faces, a slab half as thick again moved it by 0.01 eV on average (1%) and 0.08 at most, but on rutile TiO₂(110) the thickness moved it by up to 0.3 eV (12%).", "adsorption_energy_eV": {"r²SCAN+rVV10": -1.42, "rev-vdW-DF2": -1.23, "RPBE-D3": -1.15, "HSE06-D3": -1.46, "ωB97M-V": -1.49}, "agreement": "The 5 functionals agree on the sign. They span 0.34 eV, or 24% of r²SCAN+rVV10's value.", "log10_of_the_desorption_rate_per_s": {"about": "Only an estimate, which takes the binding energy for the barrier. Its prefactor of 1e16 per second is assumed, and could be off by two or three powers of ten. Each 0.1 eV of error in the energy is about another, and r²SCAN+rVV10 mostly binds too strongly, so the true rate is probably higher, and may lie outside the range. A reaction may come first.", "150 °C": {"r²SCAN+rVV10": -1, "range_over_the_functionals": [-2, 2]}, "300 °C": {"r²SCAN+rVV10": 4, "range_over_the_functionals": [3, 6]}}, "in_r²SCAN+rVV10": {"geometry": {"about": "A bond here is a distance within 0.4 Å of the sum of two covalent radii, or 0.3 Å with H.", "binding": "Its N is bonded to 1 Y of the surface; 1 of its C is bonded to 1 Y of the surface.", "bonds_to_the_surface": {"adsorbate N (which had bonds to 2 C) to surface Y (which had bonds to 5 O)": {"ang": [2.66], "bond_index_ICOBI": [0.23]}, "adsorbate C (which had bonds to 1 C, 1 H and 1 N) to surface Y (which had bonds to 5 O)": {"ang": [3.04], "bond_index_ICOBI": [0.05]}}, "height_of_its_lowest_N_over_the_outermost_O_ang": 1.19, "its_most_changed_bonds_free_and_adsorbed_ang": {"C–N": [[1.334, 1.346], [1.334, 1.338]]}, "largest_move_in_the_slab_but_for_H_ang": {"O": 0.1}, "shortest_distance_to_its_periodic_images_ang": 10.53}, "parts_of_the_energy_eV": {"straining_the_slab": 0.11, "straining_the_adsorbate": 0.02, "joining_the_two_in_those_shapes": -1.55}, "rVV10's_term_within_the_whole_eV": -0.39, "bader_charges_e": {"net_on_the_adsorbate's_atoms": -0.02, "at_its_closest_bonds_before_and_after": {"adsorbate N (which had bonds to 2 C)": [-1.24, -1.32], "adsorbate C (which had bonds to 1 C, 1 H and 1 N)": [0.58, 0.48], "surface Y (which had bonds to 5 O)": [2.17, 2.2]}}, "dipole_of_the_free_adsorbate_debye": 2.27, "shift_of_the_vacuum_level_on_adsorption_eV": -0.4, "other_relaxed_structures": [{"binding": "Its N is bonded to 1 Y of the surface.", "closest_bonds": ["adsorbate N (which had bonds to 2 C) to surface Y (which had bonds to 5 O), 2.63 Å"], "energy_from_the_same_zero_eV": -1.33}], "structure": {"about": "In Å, from the slab's nearest atom, with z along the outward normal.", "cell_ang": [[14.966, 0.0, 0.0], [-7.483, 12.961, 0.0], [0.0, 0.0, 29.0]], "adsorbate": ["C 4.81 -0.96 2.79", "C 3.50 -1.39 2.60", "C 2.58 -0.50 2.03", "N 2.91 0.74 1.64", "C 4.16 1.16 1.89", "C 5.14 0.35 2.46", "H 5.55 -1.63 3.20", "H 3.18 -2.39 2.84", "H 1.56 -0.80 1.86", "H 4.40 2.18 1.60", "H 6.14 0.74 2.62"], "nearest_atoms_of_the_slab": ["O 0.00 0.00 0.00", "O 6.03 3.45 0.03", "Y 1.75 1.14 -0.72", "O 3.72 2.19 -1.00", "O 2.04 -3.09 0.46", "Y 5.89 1.36 -0.60", "Y 0.41 -2.06 -0.63", "O 7.80 0.37 0.02", "Y 3.90 -2.30 -0.43", "Y 4.23 4.38 -0.83", "O 2.38 -0.91 -1.35", "O 5.85 -3.21 0.16", "O 5.44 -0.78 -1.20"]}}, "orbital_levels_from_the_vacuum_eV": {"about": "A thin slab's edges differ from a thick crystal's, and may be those of either face. An empty level within 1.2 eV of the vacuum is left out.", "r²SCAN+rVV10": {"clean_slab_over_the_whole_zone": {"highest_filled": -5.7, "lowest_empty": -2.19}, "free_adsorbate": {"highest_filled": -6.22, "lowest_empty": -1.66}, "with_the_adsorbate_on_the_mesh": {"highest_filled": -5.31, "lowest_empty": -2.78, "shares_of_those_on_the_adsorbate": [0.0, 0.94]}}, "HSE06": {"clean_slab_over_the_whole_zone": {"highest_filled": -6.37, "lowest_empty": -1.99}, "free_adsorbate": {"highest_filled": -7.09, "lowest_empty": -1.31}, "with_the_adsorbate_on_the_mesh": {"highest_filled": -5.96, "lowest_empty": -2.39, "shares_of_those_on_the_adsorbate": [0.0, 0.94]}}}, "runs_below": "They are those on the slab with its adsorbate, and any that ran out of memory. The references' had like inputs, and are left out with their warnings. The first steps were stopped after six on purpose, which the DFT code can call a failure.", "run_times": ["relaxations with a learned potential, and not DFT (131 atoms): 47 s on one shared H100.", "search for poses with the learned potential PET-MAD-S 1.6.0 and D3 (131 atoms): 1,805 s on 16 vCPUs (AMD EPYC).", "r²SCAN+rVV10 first steps from several poses in the DFT code, 3 runs (131 atoms): 298 to 745 s each on 8 vCPUs (AMD EPYC).", "r²SCAN+rVV10 relaxation, 4 runs (131 atoms): 361 to 736 s each on 8 vCPUs (AMD EPYC, Intel Xeon).", "r²SCAN+rVV10 single point, 2 runs (131 atoms): 291 to 397 s each on 16 vCPUs (AMD EPYC).", "rev-vdW-DF2 and RPBE single points (131 atoms): 100 s on 8 vCPUs (AMD EPYC).", "HSE06 single point (131 atoms): 18 s on one H100.", "ωB97M-V single point (131 atoms): 90 s on one H100."]}